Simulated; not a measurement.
{"formula": "Ca3PuO6", "space_group": "R-3", "property": "refractive index and optical absorption", "method": {"name": "r²SCAN by independent particles, moved to HSE06's gap, without excitons, local fields, phonons or spin–orbit coupling", "program": "dft", "known_error": "We have no test on magnets, and in our tests on 54 other crystals with direct gaps over 1.2 eV, it missed the refractive index measured below the gap by 3% on average."}, "notes": ["Spin–orbit coupling, which is left out, splits a partly filled f shell, and may change the gap and this spectrum markedly.", "The onsets share the error of HSE06's gap. We have no test on such magnets, and in our tests on four magnetic dioxides of actinides HSE06 missed the measured gap by 0.3 eV on average.", "Coordinates of k are in the reciprocal axes of the conventional cell.", "The remaining notes are on the crystal's structure and ground state.", "A partly filled 5f shell has several states in r²SCAN, and a calculation can end in one that is up to 0.1 eV per atom above the lowest, with another gap and another ranking of the magnetic orders.", "r²SCAN puts the filled 5f levels of plutonium too high and the empty ones too low, so the real gap may be much wider than r²SCAN's, as it was by 1.5 to 2 eV in our tests of three dioxides.", "r²SCAN can choose the wrong magnetic order, or give one to a crystal that really has none."], "caution": "Some of these results are doubtful; see the notes after them.", "structure": {"cell": {"a": 9.575, "c": 11.341}, "sites": [["Ca", "18f", 0.0391, 0.2675, 0.2099], ["Pu", "3a", 0, 0, 0], ["Pu", "3b", 0, 0, 0.5], ["O", "18f", 0.0264, 0.1803, 0.8869], ["O", "18f", 0.029, 0.198, 0.4055]], "relaxed_in": "r²SCAN", "starting_structure": "a calculated one from the Alexandria database"}, "values": {"refractive_index_at_long_wavelengths": 1.93, "electronic_permittivity": 3.74, "refractive_index_at_589_nm": 1.98, "refractive_index_at_589_nm_by_polarisation": {"across c": 2.0, "along c": 1.96}, "birefringence_at_long_wavelengths": 0.037, "birefringence_at_589_nm": 0.045, "abbe_number": 23, "onset_of_direct_absorption_at_1_per_μm_eV": 2.96, "onset_above_band_gap_eV": 0.11, "onset_of_direct_absorption_at_10_per_μm_eV": 4.37, "direct_absorption_at_589_nm_per_μm": 0, "efficiency_of_an_ideal_solar_cell_0.5_μm_thick_by_direct_absorption_percent": 2.9}, "ground_state": {"method": "r²SCAN", "program": "dft", "energy_above_hull_meV_per_atom": 0, "magnetic_order": "ferromagnetic", "kind_of_order_is_decided_in_this_method": false}, "notes_on_the_results": {"notes": ["Every transition is moved up by 1.88 eV, which makes the least direct gap 2.86 eV, as in HSE06. That is also its band gap, to within 0.02 eV.", "The transition across r²SCAN's least direct gap, at the zone-boundary point k = (0.5, 0, 0.5), is forbidden or nearly so: its Kane energy 2|p|²/m is under 0.01 eV. No transition at that point up to 3.0 eV higher has a mean Kane energy of 1 eV.", "The polarisations' onsets lie close together: their spread, from where one reaches 1 per μm to where all do, is 0.06 eV.", "Up to 10 eV, the mean ε₂, smoothed by 0.1 eV, has 5 peaks, of which the lowest in energy and the most prominent are 0.18 at 3.8 eV, 2.2 at 5.4 eV, 4.4 at 7.6 eV and 2.7 at 9.2 eV.", "Sunlight (AM1.5G) offers 2.7 mA/cm² above the band gap of 2.85 eV, of which a film 500 nm thick on a mirror, with no reflection at its front, absorbs 1.2. With only the radiative loss of a perfect absorber with that gap, a film's efficiency would be 2.9%. That is as uncertain as the absorption near the edge.", "The shift exceeds the gap that it corrects, so the strength of the absorption near the edge is uncertain. Where that absorption is strong, the index is uncertain too, even at long wavelengths. In a magnet one shift for all transitions is crude, and those within an ion's own shell, which colour many such crystals, are missing. Its magnetic order, with its orbitals, has less symmetry than the given structure, and so adds to any difference between polarisations. Domains, or warmth, would average that part out. With Pu, spin–orbit coupling could lower the edge by anything from almost nothing to about 1.2 eV, and no value from this spectrum is corrected for that. If p, d or f levels of Pu form a band edge, spin–orbit coupling mixes them, which can brighten a weak or forbidden transition, though not one that parity forbids. r²SCAN misplaces the f levels of Pu, so the transitions from or to them are unreliable.", "The order of its spins splits polarisations that the given structure makes alike, so the spread of the onsets is unsure, and the birefringence may owe something to that order.", "The remaining notes are on the crystal's structure and ground state.", "The ground state's moments on plutonium are the spins alone, without the orbital moments that spin–orbit coupling brings. The real moments on plutonium, and their order, may be quite different, or they may vanish.", "The magnetic order is undecided, since the lowest states are too close to rank with confidence.", "The gap depends on the order: in r²SCAN and on the same k-points, another state, with opposed spins and no net moment, has a gap that is 0.08 eV wider.", "A distortion to a lower symmetry shifts atoms by up to 0.01 Å, which is averaged out in the structure that is given."]}, "run_times": {"this_property": ["HSE06 single point with band energies, with its SCF unconverged (20 atoms, 3×3×3 k-mesh, bands at 7 k-points, spin-polarised): 2.0 min on 16 vCPUs (Intel Xeon).", "HSE06 single point with band energies, 2 runs (20 atoms, 3×3×3 k-mesh, bands at 7 k-points, spin-polarised): 12 to 17 min each on 16 vCPUs (Intel Xeon).", "PBEsol+U single point, 2 runs (20 atoms, 12 k-points, spin-polarised): 18 s to 2.6 min each on 4 vCPUs (Intel Xeon).", "PBEsol+U search for the lowest filling of the orbitals (20 atoms, 12 k-points, spin-polarised, light settings): 3.3 min on 4 vCPUs (Intel Xeon).", "r²SCAN single point with independent-particle optics, 2 runs (20 atoms, 128 k-points, spin-polarised): 3.8 min (1 k-point for the optics, 81 empty bands) and 14 min (117 empty bands, k·p interpolation between the k-points) on 16 vCPUs (Intel Xeon).", "Together these used 14 vCPU-hours."]}}